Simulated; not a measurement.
{"material": "amorphous Sb₃₈Ga₁₂Se₅₀", "family": "selector and phase-change alloys", "design": {"base": "Se", "second": "Sb", "second_percent": 38, "third": "Ga", "third_percent": 12, "fourth": null, "fourth_percent": 0}, "nominal_atomic_percent": {"Ga": 12.0, "Sb": 38.0, "Se": 50.0}, "method": "A learned potential (a NEP) cooled 6 melts of about 100 atoms (starting temperature 1200 K) at 0.7 K/ps, under 0.3 GPa, and another, PET-MAD, annealed them. r²SCAN+rVV10 then relaxed each glass's atoms and volume at 0 K. The melts were cooled under a load, which was chosen to bring six trial glasses near their measured densities. So fast a quench leaves more disorder than a real glass has, and the composition may really crystallise or unmix. VASP then calculated the cells in r²SCAN+rVV10 at one k-point, without spin. A cell counts as relaxed if no force is over 0.15 eV/Å. A learned potential proposes how the ions follow a strain or a field, and directions in which it slides are pinned. That can leave one cell's modulus a fifth too high. The moduli are Voigt's averages, an upper bound. Neighbours are counted within 0.4 Å of the sum of their covalent radii but not across four-membered rings, and their means are over the atoms. The mean bond length averages each kind of bond's median. The formation energy is from the elements' crystals and molecules, whose runs had their own cutoff and k-meshes, with no correction. The electrons' responses are plain r²SCAN's. The spectrum is of independent electrons on a finer mesh, with the empty bands raised by HSE06's shift. Tauc's line is fitted where α is 100,000 to 400,000 per cm. The index is at 1550 nm, from that spectrum alone. The index leaves out the defects' absorption, below the Tauc gap or under 0.25 eV in r²SCAN. A nearly gapless cell's index can be a fifth from the others'.", "check_against_measurements": {"summary": "Against measurements on chalcogenide films and glasses, this method's mean error, and its root-mean-square error in a change, were: density 3% low and 4% (32 cases, and 1 with no value); Young's modulus 14% low and 20% (32 cases); index 7% high and 11% (18 cases); dielectric constant κ 4% high and 24% (8 cases, and 2 with no value); Tauc gap 22% low and 29% (27 cases). Over amorphous materials of all sorts, they were 1% high and 2% for 50 bond lengths, and 1% high and 13% for 53 coordination numbers. Between like materials the Tauc gap did no better than predicting no change. There were too few cases to judge dielectric constant κ. No formation energy or thermal conductivity was compared.", "properties": {"density": {"bar": "met", "least_change_taken_as_resolved": "10%"}, "Young's modulus": {"bar": "missed, with an error in a change of 20%, against a bar of 13% and 44% for predicting no change", "least_change_taken_as_resolved": "22%"}, "refractive index": {"bar": "missed, with an error in a change of 11%, against a bar of 3.5% and 22% for predicting no change", "least_change_taken_as_resolved": "13%"}, "mean bond length": {"bar": "missed, with an error in a change of 2.7% among films, against a bar of 2% and 22% for predicting no change", "least_change_taken_as_resolved": "4%"}, "mean coordination number": {"bar": "missed, with an error in a change of 13% (15% among films), against a bar of 10% and 69% for predicting no change", "least_change_taken_as_resolved": "17%"}}, "failed": {"Tauc gap, between like materials": "an error in a change of 29%, against a bar of 9% and 24% for predicting no change"}}, "remarks": ["Tauc's line is fitted to the cells' mean r²SCAN spectrum of independent electrons, raised by that much, where α is 100,000 to 400,000 cm⁻¹."], "density_g_per_cm3": {"mean": 5.242, "standard_error": 0.045, "cells": 6}, "youngs_modulus_gpa": {"mean": 24.492, "standard_error": 1.513, "cells": 6}, "refractive_index": {"mean": 3.521, "standard_error": 0.108, "cells": 4}, "static_dielectric_constant": {"mean": 21.36, "standard_error": 1.847, "cells": 3}, "tauc_gap_ev": {"mean": 1.045, "standard_error": 0.085, "cells": 4}, "mean_coordination": {"mean": 2.84, "standard_error": 0.013, "cells": 6}, "mean_bond_length_angstrom": {"mean": 2.626, "standard_error": 0.004, "cells": 6}, "formation_energy_ev_per_atom": {"mean": -0.255, "standard_error": 0.003, "cells": 6}, "reuss_lower_bound_on_youngs_modulus_gpa": 22.325, "neighbours": {"Ga": {"Se": {"number": 3.986, "median_distance_angstrom": 2.421}}, "Sb": {"Sb": {"number": 1.377, "median_distance_angstrom": 2.926}, "Se": {"number": 1.785, "median_distance_angstrom": 2.655}}, "Se": {"Ga": {"number": 0.957, "median_distance_angstrom": 2.421}, "Sb": {"number": 1.357, "median_distance_angstrom": 2.655}}}, "spectrum": {"note": "Near and below the gap it includes the defect states that so fast a quench leaves.", "photon_energy_ev": [0.5, 1.0, 1.5, 2.0, 2.5, 3.0, 3.5, 4.0], "epsilon_2": [0.065, 1.613, 3.585, 7.116, 10.497, 12.643, 13.126, 12.788]}, "notes_on_the_results": {"remarks": ["Cell 3 gave no response to a field. Its ε∞ was very uneven or far too large, as a level in the gap can make it, and is left out.", "HSE06's highest filled and lowest empty levels at Γ, which may be a defect's, lie 1.24, 0.94, 0.65, 1.10 eV apart in the cells. It puts the six levels on each side of the gap 0.35 eV further apart, on average, than r²SCAN does.", "The cells' own indices are 3.289, 3.403, 3.775, 3.595, and those cells' mean density is 5.204 g/cm³."]}, "run_times": ["melt and quench on a learned NEP in LAMMPS, and an anneal on PET-MAD-S 1.6, 6 runs (100 atoms): 1,012 to 1,142 s each on 4 vCPUs (AMD EPYC).", "r²SCAN+rVV10 relaxation in VASP, 6 runs (100 atoms): 465 to 1,925 s each on 16 vCPUs (AMD EPYC).", "r²SCAN response to a field in VASP, 4 runs (100 atoms): 1,763 to 2,924 s each on 16 vCPUs (AMD EPYC).", "r²SCAN+rVV10 force constants in VASP, 4 runs (100 atoms): 537 to 984 s each on 16 vCPUs (AMD EPYC).", "r²SCAN+rVV10 elastic constants in VASP, 6 runs (100 atoms): 684 to 1,960 s each on 16 vCPUs (AMD EPYC, Intel Xeon).", "HSE06 levels in VASP, 4 runs (100 atoms): 139 to 207 s each on 16 vCPUs (AMD EPYC, Intel Xeon).", "r²SCAN optical spectrum in VASP, 4 runs (100 atoms): 446 to 1,147 s each on 16 vCPUs (AMD EPYC, Intel Xeon)."]}